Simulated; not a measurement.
{"formula": "Fr4PoS", "space_group": "P4/mmm", "property": "spin–orbit splittings at the band edges", "method": {"name": "r²SCAN with spin–orbit coupling", "program": "dft", "known_error": "In our tests on 11 semiconductors with no atom heavier than tellurium, r²SCAN's split-off energies were typically 5% under the measured ones (in Carrier and Wei, arXiv:cond-mat/0403409), while its gaps are usually too narrow, and its spin splittings have had only one test against measurement (Sakano et al., arXiv:1205.3005)."}, "notes": ["The bands, and so the gap, were made self-consistent with spin–orbit coupling, with no atom moved.", "The crystal has an inversion, which with time reversal keeps every level twofold, so no band's spins are split.", "The remaining notes are on the crystal's structure and ground state.", "Nearly all the compounds of Fr and Po from which the hull is built are copies of like elements' compounds, so a missing competing phase is likelier than usual.", "Without spin–orbit coupling, the gap in r²SCAN+rVV10 of a compound of Pb, Bi or Po can be far wider than the real one, as it is in PbTe and Bi₂Te₃.", "With spin–orbit coupling a gap in r²SCAN+rVV10 is usually too narrow, so it needn't be nearer the real one than the gap without."], "structure": {"cell": {"a": 6.067, "c": 8.925}, "sites": [["Fr", "4i", 0, 0.5, 0.2737], ["Po", "1a", 0, 0, 0], ["S", "1d", 0.5, 0.5, 0.5]], "relaxed_in": "r²SCAN+rVV10", "starting_structure": "a guess, made by putting other elements into another crystal's structure, with its cell estimated from like compounds, by learned potentials and a fit to DFT's volumes"}, "values": {"r²SCAN_gap_without_the_coupling_eV": 1.47, "r²SCAN_gap_with_the_coupling_eV": 1.14, "valence_top_at": "Γ", "conduction_bottom_at": "Γ", "valence_spin_splitting_meV": 0, "valence_spin_splitting_coefficient_α_eV_Å": 0, "conduction_spin_splitting_meV": 0, "conduction_spin_splitting_coefficient_α_eV_Å": 0}, "ground_state": {"method": "r²SCAN+rVV10", "program": "dft", "energy_above_hull_meV_per_atom": 44, "magnetic_order": "none"}, "notes_on_the_results": {"notes": ["Without the coupling, neither edge is a threefold level that lies clear of the other bands, so no split-off energy is given."]}, "run_times": {"this_property": ["r²SCAN single point, 2 runs (6 atoms): 8 s (36 k-points) and 17 s (108 k-points) on 4 vCPUs (Intel Xeon).", "r²SCAN single point with band energies, 2 runs (6 atoms, 36 k-points): 14 s (bands at 9 k-points) and 17 s (bands at 42 k-points) on 4 vCPUs (Intel Xeon).", "r²SCAN+SOC single point with band energies (6 atoms, 36 k-points, with a search for the band edges over many further k-points): 3.4 min on 16 vCPUs (Intel Xeon).", "Together these used 59 vCPU-minutes."]}}